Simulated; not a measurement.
{"formula": "Li2CdGeS4", "space_group": "Pmn2_1", "property": "relaxed structure and ground state", "method": {"name": "r²SCAN+D4", "program": "dft", "in_general": "The crystal is relaxed with density functional theory in a plane-wave PAW code, using r²SCAN+D4, with spin. That is r²SCAN, a meta-GGA functional, with the D4 correction for dispersion forces. DFT starts from a learned potential's guess (PET-MAD or PET-OMat) where that lies near the starting structure, and from the starting structure too where the guess goes far. A few collinear magnetic orders are tried wherever a moment survives, and the relaxation keeps the starting symmetry unless such an order lowers it. All this is at 0 K, for perfectly ordered crystals, without zero-point energy, spin–orbit coupling or a Hubbard U. D4 adds an attraction between pairs of atoms, whose strength goes by their elements, their numbers of neighbours and their estimated charges, and a term for triples. For many elements the pairs' strength can change abruptly with the number of neighbours, which put steps of up to 40 meV per atom in the energies of their measured crystals as we scaled the cells. Such steps turned up with Be, Na, Mg, K, Ca, Cr, Mn, Fe, Co, Ni, Rb, Sr, Tc, Ru, Pd, In, Sn, Cs, Ba, Eu, Re, Os, Tl and Pb, though seldom with some of them. Smaller ones, of up to about 7 meV per atom, also turned up with some of the other elements, most often Mo and W."}, "structure": {"cell": {"a": 7.749, "b": 6.809, "c": 6.373}, "sites": [["Li", "4b", 0.2461, 0.1705, 0], ["Cd", "2a", 0, 0.3504, 0.4986], ["Ge", "2a", 0, 0.6743, 1.0011], ["S", "2a", 0, 0.3636, 0.8988], ["S", "2a", 0, 0.6938, 0.3483], ["S", "4b", 0.229, 0.833, 0.8785]], "relaxed_in": "r²SCAN+D4", "starting_structure": "a measured one from the Crystallography Open Database", "before_relaxation": {"space_group": "Pmn2_1", "cell": {"a": 7.737, "b": 6.85, "c": 6.369}, "sites": [["Li", "4b", 0.2454, 0.1689, 0], ["Cd", "2a", 0, 0.3525, 0.4947], ["Ge", "2a", 0, 0.6739, 0.9981], ["S", "2a", 0, 0.3659, 0.8947], ["S", "2a", 0, 0.6928, 0.3441], ["S", "4b", 0.2293, 0.8313, 0.8768]]}}, "values": {"volume_Å3_per_atom": 21.01, "density_g_per_cm3": 3.23, "formation_energy_eV_per_atom": -1.008, "band_gap_eV": 2.87, "least_direct_gap_eV": 2.87, "magnetic_order": "none"}, "measured": ["Measured at an unlisted temperature: a = 7.737 Å, b = 6.850 Å and c = 6.369 Å (Lekse et al., Inorganic Chemistry, 2009; COD 4302973). The relaxed volume is 0.4% smaller. In the measured cell, the relaxed fractional coordinates put every atom within 0.02 Å of its measured place."], "notes_on_the_results": {"notes": ["Relaxed Li₂CdGeS₄: space group Pmn2_1, 16 atoms in the primitive cell, 21.01 Å³ per atom, 3.23 g/cm³", "Neighbours: Li has 4 S at 2.38 to 2.43 Å [LiS₄ tetrahedron, angles 106 to 113°]. Cd has 4 S (1 at 2.53, 1 at 2.55 and 2 at 2.56 Å) [CdS₄ tetrahedron]. Ge has 4 S (1 at 2.21 and 3 at 2.22 Å) [GeS₄ tetrahedron]. S1 has 1 Ge at 2.21 Å, 2 Li at 2.40 Å and 1 Cd at 2.55 Å. S2 has 1 Ge at 2.22 Å, 2 Li at 2.38 Å and 1 Cd at 2.53 Å. S3 has 1 Ge at 2.22 Å, 2 Li at 2.42 and 2.43 Å and 1 Cd at 2.56 Å. The shortest Li–Cd distance is 3.81 Å, Li–Li 3.81 Å, Cd–Ge 3.86 Å and Li–Ge 3.88 Å.", "Formation energy: −1.008 eV per atom, from bcc Li (space group Im-3m), hcp Cd (space group P6_3/mmc), Ge (space group Fd-3m) and orthorhombic S₈ (space group Fddd).", "Magnetism: no moments survive from a start with parallel spins.", "Band gap (r²SCAN+D4): 2.87 eV, direct, at Γ."]}, "run_times": {"this_calculation": ["r²SCAN+D4 single point, 2 runs (16 atoms): 19 s (120 k-points) and 45 s (36 k-points, spin-polarised) on 4 vCPUs.", "r²SCAN+D4 relaxation (16 atoms, 36 k-points, 6 steps): 17 s on 4 vCPUs (AMD EPYC).", "r²SCAN+D4 single point with band energies (16 atoms, 36 k-points, bands at 55 k-points): 14 s on 16 vCPUs (Intel Xeon).", "r²SCAN+D4 single point with band energies (16 atoms, 36 k-points, bands at 4 k-points): 21 s on 4 vCPUs (Intel Xeon).", "Together these used 11 vCPU-minutes."]}}